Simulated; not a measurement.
{"formula": "MgB2C2", "space_group": "Pnnm", "property": "surface energy and band edges", "of": {"face": "(0 1 0)", "termination": "half a plane of Mg, with BC at 1.62 Å beneath it as cut"}, "method": {"name": "r²SCAN on a slab, with HSE06 for the band edges that are marked so", "program": "dft", "known_error": "In our tests on ten faces, ionisation energies were on average 0.4 eV off in HSE06 and 0.8 in r²SCAN, and up to 1.1 and 1.7 too low (MgO), and seven faces' affinities 0.3 and 0.4 eV off on average, and up to 0.9 and 1.2; the surface energy is untested."}, "notes": ["The band edges are the crystal's own, and leave out the face's states in the gap.", "The cut leaves half of one plane on each side, and a face that ends in a whole plane can have very different values.", "The cut breaks 23.5 Mg–C (2.32 to 2.41 Å) bonds per nm², besides 23.5 Mg–B (2.42 to 2.45 Å) contacts, for the two new faces together.", "The slab is bare and stoichiometric. A learned potential (PET-OMat) chose its cut and starting positions, from which r²SCAN relaxed it, with its middle held. A reconstruction may have been missed.", "The remaining notes are on the crystal's structure and ground state.", "The gap in r²SCAN is typically 20 to 30% too narrow, by our tests."], "caution": "Some of these results are doubtful; see the notes after them.", "structure": {"cell": {"a": 4.617, "b": 7.204, "c": 2.766}, "sites": [["Mg", "2a", 0, 0, 0], ["B", "4g", 0.3817, 0.23, 0], ["C", "4g", 0.287, 0.7205, 0]], "relaxed_in": "r²SCAN", "starting_structure": "a calculated one from the Materials Project", "slab": {"atoms": 60, "thickness_A": 21.6, "surface_cell": {"a": 4.62, "b": 5.53, "gamma": 90.0}}}, "values": {"surface_energy_J_per_m2": 1.51, "ionisation_energy_eV": 2.41, "electron_affinity_eV": 0.83, "ionisation_energy_hse06_eV": 2.38, "electron_affinity_hse06_eV": 0.14, "gap_at_face_eV": 0.11, "empty_surface_states_below_conduction_bottom_eV": 1.47, "tensile_surface_stress_averaged_over_directions_N_per_m": 0.7, "outer_atoms_move_out_from_slab_middle_A": {"Mg": -0.23}}, "ground_state": {"method": "r²SCAN", "program": "dft", "energy_above_hull_meV_per_atom": 0, "magnetic_order": "none"}, "notes_on_the_results": {"notes": ["HSE06 changes the step in potential across the face by 0.6 eV, far more than usual, so its band edges are less sure."]}, "run_times": {"this_property": ["The learned potential PET-OMat, first guess at the structure, which DFT may not use (10 atoms): 10 s on 4 vCPUs (AMD EPYC).", "The learned potential PET-OMat, screening and relaxations of candidate slabs, 3 runs (at most 128 atoms): from 87 s (1 face) to 6.5 min (13 faces) on 16 vCPUs (AMD EPYC), summing to 9.7 min.", "r²SCAN relaxation in a fixed cell, 6 runs (cell with vacuum): from 21 s (40 atoms, 12 k-points, 4 steps) to 93 s (60 atoms, 12 k-points, 9 steps) on 16 vCPUs, summing to 5.6 min.", "r²SCAN single point, 6 runs (cell with vacuum): from 6 s (40 atoms, 15 k-points) to 35 s (60 atoms, 15 k-points) on 16 vCPUs (AMD EPYC), summing to 2.0 min.", "r²SCAN single point, 6 runs: from 5 s (10 atoms, 150 k-points) to 32 s (40 atoms, 12 k-points, cell with vacuum) on 4 vCPUs, summing to 2.0 min.", "r²SCAN single point with band energies, 3 runs (cell with vacuum): from 21 s (60 atoms, 15 k-points, bands at 22 k-points) to 40 s (50 atoms, 44 k-points, bands at 34 k-points) on 16 vCPUs (AMD EPYC), summing to 97 s.", "r²SCAN single point with band energies, 2 runs (10 atoms, 96 k-points, bands at 1 k-point): 2 to 3 s each on 4 vCPUs (AMD EPYC).", "HSE06 single point with band energies (10 atoms, 96 k-points, bands at 3 k-points): 18 s on 16 vCPUs (Intel Xeon).", "HSE06 single point, 3 runs (cell with vacuum): from 2.0 min (40 atoms, 6 k-points) to 4.1 min (40 atoms, 12 k-points) on 16 vCPUs (AMD EPYC), summing to 10 min.", "Together these used 8.0 vCPU-hours.", "These runs were for 3 cuts of its faces together."]}}